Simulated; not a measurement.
{"formula": "PbTeO3", "space_group": "P4_1", "property": "lattice thermal conductivity", "of": {"temperature_K": 600}, "method": {"name": "the phonons' Boltzmann equation with three-phonon, four-phonon and isotope scattering, and wave-like tunnelling between branches, on forces from r²SCAN", "program": "The DFT code, phono3py 4.13 and FourPhonon 1.3, with our own scripts for the force constants", "known_error": "In our tests near 300 K, some in PBEsol, crystals that were too anharmonic for this method or had imaginary modes came out at 0.3 to 4 times the measured value."}, "notes": ["The crystal is taken as perfectly ordered, and any mixing of its elements on one kind of site, as in a solid solution, would usually lower the conductivity, and greatly if their masses differ widely.", "Wavevectors q are in the reciprocal axes of the conventional cell.", "The vibrations are calculated without spin–orbit coupling, which can shift them with such heavy atoms.", "The remaining notes are on the crystal's structure and ground state.", "The gap in r²SCAN is typically 20 to 30% too narrow, by our tests.", "With spin–orbit coupling a gap in r²SCAN is usually too narrow, so it needn't be nearer the real one than the gap without."], "caution": "Some of these results are doubtful; see the notes after them.", "structure": {"cell": {"a": 5.363, "c": 11.998}, "sites": [["Pb", "4a", 0.2442, 0.2441, 0], ["Te", "4a", 0.2497, 0.2562, 0.4913], ["O", "4a", 0.018, 0.6143, 0.3387], ["O", "4a", 0.0634, 0.8801, 0.9521], ["O", "4a", 0.1215, 0.4773, 0.5976]], "relaxed_in": "r²SCAN", "starting_structure": "a calculated one from the Materials Project"}, "values": {"conductivity_W_per_m_K": null}, "ground_state": {"method": "r²SCAN", "program": "dft", "energy_above_hull_meV_per_atom": 0, "magnetic_order": "none"}, "notes_on_the_results": {"notes": ["The conductivity isn't settled, since at 600 K the calculated widths of its phonons are on average 15.5% of their frequencies, counting none as over 100%, and we trust this perturbation theory only up to 8%. Without four-phonon scattering, whose calculated rates are unsure once they are so high, the mean width would be 10.3%. The fitted force constants give no imaginary phonon.", "The solution itself came to 0.61 W/(m K), as a mean over directions. That and the figures below may be far off, and count as no values. In our tests, crystals that were too anharmonic mostly came out at 0.4 to 0.9 times their measured conductivities, but CuI at 4 times. The force constants were fitted to the forces in 70 randomly displaced supercells, with Born charges found by perturbation theory with r²SCAN.", "By direction, the solution came to 0.61 W/(m K) in the plane of a and b, and 0.61 along c.", "The heat capacity is 2.27 MJ/(m³ K). In displacements as large as classical thermal motion's, the cubic forces are 23% of the harmonic ones. The strongest bonds set that figure, which says little of a loosely held atom. Over all the modes, most of which carry little heat, the phonons' widths are on average 15.5% of their frequencies, and would be 10.3% without four-phonon scattering. Four-phonon collisions make 29% of the scattering of those that carry the heat.", "Half of the heat is carried by phonons below 26 cm⁻¹, and nine tenths below 335, in a spectrum that reaches 758 and whose widest gap runs from 386 to 626. Half is carried by free paths of over 3.4 nm, in modes that hold 0.55% of the heat capacity. Half is carried by phonons that are faster than 1.5 km/s, and half by those that live longer than 2.1 ps. These medians follow whichever modes still carry the heat, so more scattering can raise them.", "By frequency, in steps of 100 cm⁻¹ from zero, the shares of the heat are 77, 7, 4, 5, 0, 0 and 5%, with 2% above 700. By branch, counted from the lowest at each wavevector, the first 6 carry 25, 23, 17, 3, 2 and 1%, and the other 54 together 29%.", "These are the 8 modes with the largest shares of the heat on this mesh of 405 wavevectors, each with its number of equivalent wavevectors, its frequency, speed and lifetime, and their joint share: branch 3 at q = (1/9, 0, 0), ×4, 20 cm⁻¹, 2.8 km/s, 5.2 ps, 5.1%; branch 2 at q = (1/9, 0, 1/5), ×8, 17 cm⁻¹, 2.0 km/s, 5.8 ps, 4.7%; branch 2 at q = (1/9, 0, 0), ×4, 14 cm⁻¹, 2.2 km/s, 7.4 ps, 4.5%; branch 3 at q = (1/9, 0, 1/5), ×8, 25 cm⁻¹, 2.4 km/s, 3.8 ps, 4.4%; branch 1 at q = (1/9, 0, 0), ×4, 13 cm⁻¹, 1.9 km/s, 9.2 ps, 4.2%; branch 1 at q = (1/9, 0, 1/5), ×8, 15 cm⁻¹, 1.6 km/s, 6.7 ps, 3.3%; branch 3 at q = (0, 0, 1/5), ×2, 16 cm⁻¹, 2.7 km/s, 7.4 ps, 2.6%; branch 2 at q = (0, 0, 1/5), ×2, 10 cm⁻¹, 1.8 km/s, 17 ps, 2.5%. The modes nearest Γ also stand for the longer waves that the mesh misses, so their shares, and those of the lowest frequencies, depend on the mesh. The four-phonon rates are sampled at random, so the lifetime and share of a mode that is scattered mostly that way can be far off.", "It would be 15% higher without four-phonon scattering, the same with one isotope of each element, and the same by relaxation times. Tunnelling between modes gives 69% of it, or 0.42 W/(m K), which is left out of the shares of the heat above. Our own correction for the longest sound waves, which phono3py's mesh samples poorly, gives 5% of the conductivity. In grains of 100 nm, whose walls scatter every phonon, it is 0.59 W/(m K), or 97% as much. That includes 0.42 W/(m K) of tunnelling, which was calculated again with the walls' scattering added to the modes' widths. Of the heat in those grains, tunnelling aside, half is carried below 28 cm⁻¹ and nine tenths below 345, and the lowest three branches carry 63%. Tunnelling isn't calculated again for the mean values without four-phonon scattering and with one isotope of each element, but is held at 0.42 W/(m K).", "By the fitted force constants, the lowest optical mode at Γ is 38 cm⁻¹, moving the atoms mostly perpendicular to c, with 62% of its kinetic energy on Pb, 23% on Te and 15% on O; and the lowest mode of the waves that double the cell, at Z, is 22 cm⁻¹, moving the atoms mostly perpendicular to c, with 51% of its kinetic energy on Pb, 33% on Te and 16% on O. Under 40 cm⁻¹ the fit can be off by tens of cm⁻¹, and can hide a weak instability. A mode can be low because its atoms are heavy, so these shares needn't show which atom is held most loosely.", "At 600 K its phonons are strongly damped. Heat then also shifts their frequencies, which is left out, and can change the value by a third or more.", "A separate calculation of its harmonic spectrum, by frozen waves, found no imaginary mode at its own wavevectors."]}, "run_times": {"this_property": ["Drawing of randomly displaced supercells: 2 s on 4 vCPUs (AMD EPYC).", "r²SCAN single point, 40 runs: from 14 s (60 atoms, 2 k-points) to 37 s (80 atoms, 2 k-points) on 4 vCPUs (AMD EPYC), summing to 16 min.", "r²SCAN single point, 34 runs: from 11 s (100 atoms, 2 k-points) to 48 s (100 atoms, 2×2×2 k-mesh) on 16 vCPUs (AMD EPYC), summing to 9.5 min.", "r²SCAN DFPT permittivity and Born charges with their ground state (20 atoms, 36 k-points, further k-points of its own for the field's response): 1.7 min on 4 vCPUs (Intel Xeon Platinum 8259CL).", "phono3py and FourPhonon, phonon Boltzmann transport with three-phonon scattering and randomly sampled four-phonon processes, after a fit of force constants to given forces (20 atoms, 405 three-phonon q-points): 6.2 min on 16 vCPUs (AMD EPYC).", "Together these used 5.3 vCPU-hours."]}}